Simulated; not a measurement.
{"formula": "YAuOSe", "space_group": "P4/nmm", "property": "band gap under pressure", "method": {"name": "r²SCAN, from cells of slightly less and more volume with the shape and atoms relaxed, at 0 K", "program": "dft", "known_error": "In our tests of r²SCAN on nine mostly stiff crystals without moments, the gap's dE/d ln V was on average 1.0 eV from the measured one and its dE/dP 7 meV per GPa, though a soft crystal's error per GPa can be many times that."}, "notes": ["The slopes leave out spin–orbit coupling, which can change them."], "caution": "Some of these results are doubtful; see the notes after them.", "values": {"gap_slope_with_pressure_meV_per_GPa": 24.8, "gap_slope_with_log_volume_eV": -2.15, "least_direct_gap_slope_with_log_volume_eV": -2.15, "hydrostatic_bulk_modulus_GPa": 86.5}, "structure": {"origin_choice": 2, "cell": {"a": 3.916, "c": 9.56}, "sites": [["Y", "2c", 0.25, 0.25, 0.3843], ["Au", "2a", 0.75, 0.25, 0], ["O", "2b", 0.75, 0.25, 0.5], ["Se", "2c", 0.25, 0.25, 0.7837]], "relaxed_in": "r²SCAN", "starting_structure": "a guess, made by putting other elements into a known structure and scaling its cell"}, "ground_state": {"method": "r²SCAN", "program": "dft", "energy_above_hull_meV_per_atom": 162, "band_gap_eV": 0.78, "band_gap_with_spin_orbit_eV": 0.69, "magnetic_order": "none"}, "notes_on_the_results": {"notes": ["With 2% less and more volume (steps of 0.02 in ln V), and the shape and atoms relaxed, the pressure changes by +1.80 and −1.66 GPa, which is a bulk modulus of 86.5 GPa. Each 1% of volume changes a by 0.21% and c by 0.59%.", "The r²SCAN gap changes by +41 meV when squeezed and by −45 meV when stretched, so dE/d ln V is −2.15 eV and dE/dP is 24.8 meV per GPa.", "The gap stays direct, so the least direct gap has nearly the same slope.", "A small strain leads to a lower energy, so the structure may be unstable, and these results are for it with its symmetry kept.", "The remaining notes are on the crystal's structure and ground state.", "In our tests on compounds of Rh, Ir, Pd, Pt or Au with oxygen or a halogen, so narrow a gap in r²SCAN was typically 45 to 65% narrower than HSE06's, which may itself be too wide."]}, "run_times": {"this_property": ["r²SCAN relaxation in a fixed cell, 7 runs (8 atoms, 256 k-points): from 20 s (1 step) to 33 s (2 steps) on 4 vCPUs (Intel Xeon), summing to 3.5 min.", "r²SCAN single point with band energies, 3 runs (8 atoms, 144 k-points, bands at 24 k-points): 14 s each on 4 vCPUs (Intel Xeon), summing to 42 s.", "Together these used 17 vCPU-minutes."]}}